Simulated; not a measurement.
{"formula": "SrCN2", "space_group": "R-3m", "property": "an insulator's gap by GW with its levels iterated, and r²SCAN's screening held", "method": {"name": "evGW₀, starting from the crystal as relaxed in r²SCAN", "program": "VASP 6.6.1; our DFT code", "as_run": ["evGW₀, by VASP on top of our DFT code's G₀W₀, on the structure that r²SCAN relaxed in our DFT code, without spin–orbit coupling or phonons. The levels in G are iterated, while the orbitals and the screening stay r²SCAN's."], "by_quantity": ["band gap, least direct gap: evGW₀"], "in_general": "The quasiparticle levels are put back into the Green's function until they reproduce themselves, while the orbitals and the screening stay r²SCAN's. That suits s and p semiconductors, and fails where r²SCAN's bands are poor. Spin–orbit coupling and phonons are left out. On nine simple solids it missed measured gaps, with phonons' effect removed, by 0.1 eV on average and 0.4 at worst. Our DFT code calculates the first step and VASP the further cycles. Our own scripts extrapolate the first step in plane waves and k-points, add the cycles' change, and interpolate onto denser bands."}, "notes": ["evGW₀, by VASP on top of our DFT code's G₀W₀, on the structure that r²SCAN relaxed in our DFT code, without spin–orbit coupling or phonons. The levels in G are iterated, while the orbitals and the screening stay r²SCAN's."], "structure": {"cell": {"a": 3.973, "c": 15.095}, "sites": [["Sr", "3a", 0, 0, 0], ["C", "3b", 0, 0, 0.5], ["N", "6c", 0, 0, 0.4185]], "relaxed_in": "r²SCAN", "starting_structure": "a measured one from the Crystallography Open Database"}, "values": {"band_gap_by_evGW₀_in_eV": 5.76, "least_direct_gap_by_evGW₀_in_eV": 6.74}, "notes_on_the_results": {"notes": ["Band gap by evGW₀: 5.76 eV, indirect, from the zone-boundary point k = (0, 0, 1.5) to Γ. The least direct gap is 6.74 eV, at a point near k = (0.02, 0, 0.67). Here k is in the reciprocal axes of the conventional cell.", "Between the two edge states r²SCAN gives a gap of 3.55 eV, one step of GW from it gives 5.51 and evGW₀ gives 5.76.", "One step keeps only the share Z of the correction, 0.80 at the top and 0.86 at the bottom, and iterating the levels restores part of the rest.", "Convergence: the first step is our DFT code's, extrapolated in its k-mesh and basis, with a remainder that is fitted to higher cutoffs in small cells. What the cycles add to it is VASP's, on 32 k-points with the screening cut off at 100 eV. The numerical error is about ±0.09 eV, its largest part from the first step's extrapolations."], "on_the_method": {"caveats": ["The numerical error is about ±0.09 eV, its largest part from the first step's extrapolations."], "uncertainty_of_the_calculation": {"band gap": "0.09 eV"}}}, "run_times": {"this_calculation": ["Our DFT code, G₀W₀@r²SCAN quasiparticle energies with their ground state, 6 runs (4 atoms): from 3 s (2×2×2 k-mesh, 168 bands, 100 eV screening cutoff) to 16 s (2×2×2 k-mesh, 1,261 bands, 400 eV screening cutoff) on 4 vCPUs (AMD EPYC), summing to 43 s.", "Our DFT code, r²SCAN single point with band energies (4 atoms, 196 k-points, bands at 12 k-points): 4 s on 4 vCPUs (AMD EPYC)."]}}